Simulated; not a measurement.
{"formula": "Cs2Ag2PbF6", "space_group": "C2/m", "property": "electric field gradients and quadrupole couplings", "method": {"name": "r²SCAN", "program": "dft", "known_error": "In our tests on 74 crystals, 83 quadrupole couplings of various elements lay typically 10% from the measured ones, and within 25% four times in five, though small ones can be far off."}, "notes": ["The gradients are for atoms at rest. Vzz is the tensor's principal value of largest size. A coupling is the size of eQVzz/h, for the isotope's tabulated quadrupole moment Q (Stone, IAEA, INDC(NDS)-0833, 2021). A site's number counts its element's sites in the structure's order.", "Spin–orbit coupling is left out, which can move the gradients at and beside Pb. In our tests it moved some heavy elements' by next to nothing, and Bi's in Bi₂Se₃ by over half.", "We haven't compared a gradient at Pb with measurement, so the known error doesn't cover it.", "The remaining notes are on the crystal's structure and ground state.", "r²SCAN puts Cu's and Ag's filled d levels too high, so such a compound's gap is typically 1 to 2 eV too narrow, and can close.", "With spin–orbit coupling a gap in r²SCAN is usually too narrow, so it needn't be nearer the real one than the gap without."], "caution": "Some of these results are doubtful; see the notes after them.", "values": {"sites": {"Cs": {"Vzz_1e21_V_per_m2": -3.06, "asymmetry": 0.1, "Vzz_axis": "at 44° to its shortest bond (to F)", "isotope": "133Cs", "quadrupole_coupling_size_MHz": 0.254, "highest_NQR_line_MHz": 0.054}, "Ag": {"Vzz_1e21_V_per_m2": 15.2, "asymmetry": 0.6}, "Pb": {"Vzz_1e21_V_per_m2": -10.1, "asymmetry": 0.82}, "F1": {"Vzz_1e21_V_per_m2": 8.49, "asymmetry": 0.01}, "F2": {"Vzz_1e21_V_per_m2": 4.69, "asymmetry": 0.74}}}, "structure": {"cell": {"a": 12.384, "b": 6.399, "c": 6.635, "beta": 117.23}, "sites": [["Cs", "4i", 0.2317, 0, 0.6801], ["Ag", "4i", 0.4162, 0, 0.2736], ["Pb", "2a", 0, 0, 0], ["F", "4i", 0.2195, 0, 0.1306], ["F", "8j", 0.0544, 0.2559, 0.3033]], "relaxed_in": "r²SCAN", "starting_structure": "a calculated one from the Alexandria database"}, "ground_state": {"method": "r²SCAN", "program": "dft", "energy_above_hull_meV_per_atom": 69, "magnetic_order": "none"}, "notes_on_the_results": {"notes": ["Where the asymmetry is near 1, Vzz's sign and axis say little."]}, "run_times": {"this_property": ["r²SCAN single point with electric field gradients (11 atoms, 180 k-points): 31 s on 4 vCPUs (Intel Xeon)."]}}